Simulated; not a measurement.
{"formula": "Sc3AgIn2", "space_group": "P4/mmm", "property": "Bader charges", "method": {"name": "r²SCAN, with Bader's analysis of the density", "program": "our DFT code", "known_error": "In our tests on over 100 crystals, our DFT code's and VASP's mean charges of an element differed by 0.01 e in the median, and by about 0.3 e at most, in perchlorates, where our DFT code's match a calculation with all the electrons."}, "notes": ["Sites are numbered by element in the order of the structure's list, and are given only where an element's atoms differ by 0.05 e or more.", "A Bader charge is not an oxidation state: in a salt it's usually smaller, and in an alloy it also counts how the atoms share the space.", "Our own script averages the atoms' charges, and gives any maximum of the density on a bond between two like atoms of a non-metal or metalloid to those atoms.", "Electrons between the atoms, as in an electride, count as an atom's unless the density has a maximum there.", "The remaining notes are on the crystal's structure and ground state.", "r²SCAN can give a metal moments that are too large, or that the real one lacks, and can choose the wrong order."], "values": {"mean_charges_e": {"Sc": 1.38, "Ag": -1.49, "In": -1.33}, "charges_of_unlike_sites_e": {"Sc1": 1.29, "Sc2": 1.43}, "mean_basin_volumes_Å3": {"Sc": 13.1, "Ag": 27.1, "In": 31.5}}, "structure": {"cell": {"a": 3.353, "c": 11.514}, "sites": [["Sc", "1a", 0, 0, 0], ["Sc", "2g", 0, 0, 0.3486], ["Ag", "1d", 0.5, 0.5, 0.5], ["In", "2h", 0.5, 0.5, 0.1765]], "relaxed_in": "r²SCAN", "starting_structure": "a calculated one from the Alexandria database"}, "ground_state": {"method": "r²SCAN", "program": "our DFT code", "energy_above_hull_meV_per_atom": 19, "magnetic_order": "antiferromagnetic"}, "run_times": {"this_property": ["Our DFT code, r²SCAN single point with Bader charges (12 atoms, 484 k-points, spin-polarised): 25 s on 16 vCPUs (AMD EPYC)."]}}